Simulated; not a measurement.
{"formula": "YbRu2O6", "space_group": "P-31m", "property": "band gap", "method": {"name": "HSE06, without phonons or spin–orbit coupling", "program": "dft", "known_error": "In our one test on a magnet of a 4d or 5d metal HSE06's gap was about 2 eV wider than the measured one, and in 44 magnetic insulators of 3d metals it missed by 0.7 eV on average."}, "notes": ["Whether the gap is direct is judged in the zone of the magnetic cell, which is twice as large as the crystal's primitive cell and folds its bands.", "Spin–orbit coupling, which is left out, splits a partly filled f shell, and may change this gap markedly.", "The remaining notes are on the crystal's structure and ground state.", "r²SCAN binds trivalent Yb too weakly, by about 0.6 eV for each Yb atom beyond its usual error, and divalent YbCl₂ by 0.4, in our tests against measurement. It also puts Yb's filled 4f levels too high, which narrows the gap of a compound of divalent Yb or closes it.", "The magnetic orders were compared without spin–orbit coupling, which is strong on Ru, and can change which is lowest.", "r²SCAN can choose the wrong magnetic order, or give one to a crystal that really has none."], "caution": "Some of these results are doubtful; see the notes after them.", "values": {"band_gap_eV": 1.02, "gap_type": "direct", "least_direct_gap_eV": 1.02, "band_gap_with_spin_orbit_eV": null}, "structure": {"cell": {"a": 5.081, "c": 4.868}, "sites": [["Yb", "1a", 0, 0, 0], ["Ru", "2d", "1/3", "2/3", 0.5], ["O", "6k", 0.3546, 0, 0.2777]], "relaxed_in": "r²SCAN", "starting_structure": "a guess, made by putting other elements into another crystal's structure, and relaxing or resizing it with learned potentials"}, "ground_state": {"method": "r²SCAN", "program": "dft", "energy_above_hull_meV_per_atom": 9, "band_gap_eV": 0.15, "band_gap_with_spin_orbit_eV": 0.15, "magnetic_order": "antiferromagnetic", "kind_of_order_is_decided_in_this_method": false}, "notes_on_the_results": {"notes": ["HSE06 can hold up moments and open a false gap in a compound of a 4d or 5d metal that is really a metal, as many ruthenates and molybdates are.", "HSE06 with spin–orbit coupling isn't set up here for magnets. The change that the coupling makes in r²SCAN would leave a gap of 1.02 eV, but what it does to this partly filled shell there needn't hold in HSE06.", "The remaining notes are on the crystal's structure and ground state.", "The magnetic order is undecided, since the states that were compared may fill their orbitals differently.", "An earlier run with moments ended about 51 meV per atom below the ground state that is given, in a state of the electrons that the final runs didn't find again. So the crystal's energy is probably too high by about that, and the differences between its magnetic orders are in doubt.", "In its magnetic order, a distortion strains the crystal by up to 1.3% and shifts atoms by up to 0.07 Å, which is averaged out in the structure that is given."]}, "run_times": {"this_property": ["HSE06 single point with band energies (18 atoms, 36 k-points, bands at 9 k-points, spin-polarised): 17 min on 16 vCPUs (Intel Xeon)."]}}